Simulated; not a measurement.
{"formula": "BiB2O4F", "space_group": "P3_2", "property": "effective masses", "method": {"name": "r²SCAN without spin–orbit coupling or phonons, as the bare bands' conductivity masses, averaged over each edge's carriers at 300 K", "program": "The DFT code and BoltzTraP2 26.3.1"}, "notes": ["A carrier's mass is the harmonic mean over directions.", "The distance to the next band is the least at one k-point, among the states within 0.1 eV of the edge.", "Spin–orbit coupling on its heavy atoms can change the masses markedly.", "Coordinates of k are in the reciprocal axes of the conventional cell.", "The remaining notes are on the crystal's structure and ground state.", "With spin–orbit coupling a gap in r²SCAN is usually too narrow, so it needn't be nearer the real one than the gap without."], "caution": "Some of these results are doubtful; see the notes after them.", "values": {"electron_mass_mₑ": 2.0, "electron_masses_by_direction_mₑ": {"in the ab plane": 2.7, "along c": 1.3}, "electron_density_of_states_mass_mₑ": 5.5, "effective_density_of_conduction_states_at_300_K_per_cm3": 3.2e+20, "conduction_bottom_at": "near k = (0.45, −0.37, 0.43)", "distance_to_the_next_conduction_band_eV": 0.09, "hole_mass_mₑ": 6.1, "hole_masses_by_direction_mₑ": {"in the ab plane": 4.9, "along c": 12}, "hole_density_of_states_mass_mₑ": 9.4, "effective_density_of_valence_states_at_300_K_per_cm3": 7.2e+20, "valence_top_at": "near k = (0.33, 0.33, 0.16)", "distance_to_the_next_valence_band_eV": 0.01}, "structure": {"cell": {"a": 6.721, "c": 6.47}, "sites": [["Bi", "3a", 0.0392, 0.4332, 0], ["B", "3a", 0.0171, 0.3967, 0.4508], ["B", "3a", 0.0236, 0.9035, 0.0019], ["O", "3a", 0.0372, 0.0944, 0.886], ["O", "3a", 0.1491, 0.5915, 0.3148], ["O", "3a", 0.1531, 0.3528, 0.6006], ["O", "3a", 0.3113, 0.1093, 0.6408], ["F", "3a", 0.5766, 0.1439, 0.9029]], "relaxed_in": "r²SCAN", "starting_structure": "a measured one from the Crystallography Open Database"}, "ground_state": {"method": "r²SCAN", "program": "dft", "energy_above_hull_meV_per_atom": 0, "magnetic_order": "none"}, "notes_on_the_results": {"notes": ["HSE06 puts the conduction bottom at L, so the electrons' masses may differ from these.", "HSE06 puts the valence top at L, so the holes' masses may differ from these.", "The remaining notes are on the crystal's structure and ground state.", "Without spin–orbit coupling, a wide gap in r²SCAN of an oxide of Bi is typically within about 10% of the measured edge of absorption."], "on_the_method": {"known_error": "We have no test on bands as narrow as its holes', whose masses depend strongly on the functional, and whose real carriers often hop as small polarons."}}, "run_times": {"this_property": ["r²SCAN single point with band energies, 5 runs (24 atoms, 4×4×4 k-mesh): from 14 s (bands at 50 k-points) to 76 s (bands at 320 k-points) on 16 vCPUs, summing to 3.4 min.", "r²SCAN single point with band energies (24 atoms, 4×4×4 k-mesh, bands at 2 k-points): 11 s on 4 vCPUs (AMD EPYC).", "BoltzTraP2, band interpolation and Boltzmann transport (24 atoms, 6 bands, 490 irreducible k-points): 7 s on 4 vCPUs (AMD EPYC).", "Together these used 55 vCPU-minutes."]}}